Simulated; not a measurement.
{"formula": "CsK2Mn3(P2O7)2Cl", "space_group": "P2/c", "property": "magnetic ground state among collinear orders", "method": {"name": "r²SCAN+U (U = 1.7 eV on Mn)", "program": "dft", "known_error": "On oxides and halides with a U in our tests, it told rightly whether a magnet has a net moment or is an antiferromagnet in 158 of 184, missed measured ordered moments by 0.3 μB on average, and gave an order to 10 of 11 that really have none. Its competing phases and elements may have used any of our builds. Put on one zero, their energies agreed within 0.13 meV per atom in nine of ten, but about one magnetic run in fifty ended in another state."}, "notes": ["The moments are spins alone, and a site's is that within a sphere whose radius is about 0.4 of its atom's shortest bond.", "A label such as Mn1 counts that element's sites, in the structure's order.", "In our tests on oxides of divalent Mn or Ni, the gap in r²SCAN with a U was mostly too narrow, by up to 1.8 eV."], "caution": "Some of these results are doubtful; see the notes after them.", "structure": {"cell": {"a": 7.619, "b": 5.386, "c": 18.998, "beta": 100.96}, "sites": [["Cs", "2e", 0, 0.2037, 0.25], ["K", "4g", 0.4152, 0.223, 0.0849], ["Mn", "2f", 0.5, 0.7171, 0.25], ["Mn", "4g", 0.1085, 0.2127, 0.4603], ["P", "4g", 0.0947, 0.3104, 0.6267], ["P", "4g", 0.2905, 0.2822, 0.9014], ["O", "4g", 0.0907, 0.118, 0.5661], ["O", "4g", 0.0958, 0.2806, 0.8474], ["O", "4g", 0.0984, 0.426, 0.0979], ["O", "4g", 0.2291, 0.2568, 0.6932], ["O", "4g", 0.29, 0.4977, 0.4515], ["O", "4g", 0.3003, 0.0368, 0.9419], ["O", "4g", 0.427, 0.3017, 0.854], ["Cl", "2f", 0.5, 0.2193, 0.25]], "relaxed_in": "r²SCAN+U (U = 1.7 eV on Mn)", "starting_structure": "a measured one from the Crystallography Open Database"}, "values": {"magnetic_order": "antiferromagnetic", "kind_of_order_is_decided_in_this_method": true, "net_moment_μB_per_formula_unit": 0.0, "site_moments_μB": {"Mn1": [4.26, -4.26], "Mn2": [4.15, -4.15]}, "list_of_orders": [{"order": "the ground state's order (spins opposed in all of the Mn2–Mn2 pairs at 3.35 Å, none at 3.94 Å, all of the Mn1–Mn1 pairs at 5.39 Å, all of the Mn1–Mn2 pairs at 5.75 Å, none at 6.04 Å and all at 6.06 Å)", "energy_meV_per_magnetic_atom": -6.4}, {"order": "spins opposed in all of the Mn2–Mn2 pairs at 3.35 Å, none at 3.94 Å, all of the Mn1–Mn1 pairs at 5.39 Å, all of the Mn1–Mn2 pairs at 5.75 Å, all at 6.04 Å and none at 6.06 Å", "energy_meV_per_magnetic_atom": -6.4}, {"order": "spins opposed in all of the Mn2–Mn2 pairs at 3.35 Å, none at 3.94 Å, all of the Mn1–Mn1 pairs at 5.39 Å, none of the Mn1–Mn2 pairs at 5.75 Å, none at 6.04 Å and all at 6.06 Å", "energy_meV_per_magnetic_atom": -6.1}, {"order": "parallel spins", "energy_meV_per_magnetic_atom": 0}]}, "ground_state": {"method": "r²SCAN+U", "program": "dft", "energy_above_hull_meV_per_atom": 0}, "notes_on_the_results": {"notes": ["By their coarse meshes of k-points, the list's energies can be several meV off.", "Spins are opposed in all of the Mn2–Mn2 pairs at 3.35 Å and in none at 3.94 Å. The pairs that Cl bridges at over 140° are Mn–Cl–Mn at 5.39 Å (180°), all opposed.", "This is the lowest state found from 22 collinear starts. The list's distances and energies, per Mn, are from rougher runs with fewer k-points, on the structure relaxed from parallel spins. With the full k-points, and relaxed only where that promised a gain, this state lies 6.4 meV per Mn below parallel spins. Relaxing this order promised next to no gain, so its structure is the one to which the parallel start relaxed. The list leaves out further states, from −6.0 up."]}}